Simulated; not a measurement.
{"formula": "Y4BiAs3", "space_group": "P6_3/mmc", "property": "electric field gradients and quadrupole couplings", "method": {"name": "r²SCAN+rVV10", "program": "dft", "known_error": "In our tests on 74 crystals, 83 quadrupole couplings of various elements lay typically 10% from the measured ones, and within 25% four times in five, though small ones can be far off."}, "notes": ["The gradients are for atoms at rest. Vzz is the tensor's principal value of largest size. A coupling is the size of eQVzz/h, for the isotope's tabulated quadrupole moment Q (Stone, IAEA, INDC(NDS)-0833, 2021, and for Bi arXiv:2503.19488). A site's number counts its element's sites in the structure's order. The gradients are calculated with harder PAW data than usual, which can change the gradients at elements other than Bi by about a tenth.", "Spin–orbit coupling is left out, which can move the gradients at and beside Bi. In our tests it moved some heavy elements' by next to nothing, and Bi's in Bi₂Se₃ by over half."], "caution": "Some of these results are doubtful; see the notes after them.", "structure": {"cell": {"a": 4.157, "c": 27.838}, "sites": [["Y", "4e", 0, 0, 0.1767], ["Y", "4f", "1/3", "2/3", 0.059], ["Bi", "2c", "1/3", "2/3", 0.25], ["As", "2a", 0, 0, 0], ["As", "4f", "1/3", "2/3", 0.6197]], "relaxed_in": "r²SCAN+rVV10", "starting_structure": "a calculated one from the Alexandria database"}, "values": {"sites": {"Y1": {"Vzz_1e21_V_per_m2": -1.66, "asymmetry": 0.0}, "Y2": {"Vzz_1e21_V_per_m2": -0.03}, "Bi": {"Vzz_1e21_V_per_m2": -15.3, "asymmetry": 0.0, "Vzz_axis": "along c", "isotope": "209Bi", "quadrupole_coupling_size_MHz": 156, "highest_NQR_line_MHz": 25.9}, "As1": {"Vzz_1e21_V_per_m2": -0.22, "asymmetry": 0.0, "isotope": "75As", "quadrupole_coupling_size_MHz": 1.68, "highest_NQR_line_MHz": 0.841}, "As2": {"Vzz_1e21_V_per_m2": -0.24, "asymmetry": 0.0, "isotope": "75As", "quadrupole_coupling_size_MHz": 1.82, "highest_NQR_line_MHz": 0.909}}}, "ground_state": {"method": "r²SCAN+rVV10", "program": "dft", "energy_above_hull_meV_per_atom": 23, "magnetic_order": "none"}, "notes_on_the_results": {"notes": ["By Löwdin's projections, Bi's p orbital along the axis of Vzz holds 1.35 electrons, and the two across it 1.26 each on average. These counts move charge from anions to cations, so they compare only between sites with like neighbours, and to about 0.03 electron. In our tests an imbalance of under 0.2 electron followed the gradient poorly.", "At Y1, Y2, As1 and As2, a coarser mesh of k-points may change the gradient by up to a quarter, or by 0.04 × 10²¹ V/m² where it is small.", "At Y2 the asymmetry comes out as 0.00. Only Vzz is given as a value, and it shows only that the gradient is near zero, since in a metal so small a one may be mostly the k-mesh's noise."]}, "run_times": {"this_property": ["r²SCAN+rVV10 single point with electric field gradients, 2 runs (16 atoms, 800 eV cutoff): 31 s (288 k-points) and 36 s (675 k-points) on 16 vCPUs (AMD EPYC).", "r²SCAN+rVV10 single point (16 atoms, 288 k-points): 25 s on 16 vCPUs (AMD EPYC).", "Together these used 25 vCPU-minutes."]}}